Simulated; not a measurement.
{"formula": "LaYSe2", "space_group": "R3m", "property": "relaxed structure and formation energy", "method": {"name": "r²SCAN+rVV10", "program": "dft"}, "notes": ["A learned potential took the relaxation's first steps, and DFT finished it. No distortion of lower symmetry was looked for, except any that an order of spins or orbitals brings, so the crystal may be unstable against one.", "The hull is built from a list of measured and predicted phases of these elements, in the same method. Most of those were relaxed by a learned potential and then loosely by DFT, which in a few left the potential's cell as it was.", "In our tests the cohesive energies of 22 transition metals missed by 0.4 eV per atom on average, and a compound carries its elements' errors in proportion.", "The states at the Fermi level are averaged over about 0.1 eV.", "A label such as Se1 counts that element's sites, in the structure's order.", "The formation energy is relative to double hcp La, hcp Y (ferromagnetic in r²SCAN+rVV10, unlike the real metal; the moments lower that metal by about 40 meV per Y atom) and trigonal Se."], "structure": {"cell": {"a": 4.078, "c": 21.791}, "sites": [["La", "3a", 0, 0, 0], ["Y", "3a", 0, 0, 0.1762], ["Se", "3a", 0, 0, 0.5805], ["Se", "3a", 0, 0, 0.7619]], "relaxed_in": "r²SCAN+rVV10", "before_relaxation": {"source": "a calculated one from the Alexandria database", "space_group": "R3m", "cell": {"a": 4.103, "c": 21.832}, "sites": [["La", "3a", 0, 0, 0], ["Y", "3a", 0, 0, 0.1764], ["Se", "3a", 0, 0, 0.5814], ["Se", "3a", 0, 0, 0.7611]]}}, "values": {"formation_energy_eV_per_atom": -2.13, "energy_above_hull_meV_per_atom": 34, "cohesive_energy_eV_per_atom": 5.62, "band_gap_eV": 0.0, "states_at_fermi_level_per_eV_per_atom": 0.26, "unenhanced_sommerfeld_coefficient_mJ_per_K2_per_mol_of_atoms": 0.61, "density_g_per_cm3": 6.12, "volume_Å3_per_atom": 26.16, "magnetic_order": "none", "dimensions_of_bonding": 3, "is_polar": true, "nearest_neighbours_Å": {"Y–Se": 2.82, "La–Se": 3.01}, "neighbours": {"La": "6 Se (3 at 3.01 and 3 at 3.14 Å) and 1 Y at 3.84 Å [LaSe₆ trigonal prism]", "Y": "6 Se (3 at 2.82 and 3 at 2.94 Å) and 1 La at 3.84 Å [YSe₆ octahedron]", "Se1": "3 Y at 2.82 Å and 3 La at 3.01 Å", "Se2": "3 Y at 2.94 Å and 3 La at 3.14 Å"}, "lowest_mixture_of_other_formulas": [{"formula": "La2YSe3", "space_group": "P-3m1", "share_of_atoms": 0.5, "formation_energy_eV_per_atom": -2.199, "structure_is_from": "OQMD"}, {"formula": "LaY2Se3", "space_group": "P-3m1", "share_of_atoms": 0.5, "formation_energy_eV_per_atom": -2.124, "structure_is_from": "OQMD"}], "energy_above_that_mixture_meV_per_atom": 32}, "notes_on_the_results": {"notes": ["Through its 6 Se, La shares a face with 1 Y, edges with 6 La and 3 Y, and corners with 9 Y. Through its 6 Se, Y shares a face with 1 La, edges with 3 La and 6 Y, and corners with 9 La.", "The crystal lies 34 meV per atom above another structure of this formula, one built by analogy with a form of LaErSe₂, in space group R-3m. That structure has a formation energy of −2.164 eV per atom and 25.8 Å³ per atom, and is listed with 4 atoms in its primitive cell. On its own mesh of k-points, that structure's gap is zero in r²SCAN+rVV10.", "No lower state came from starting with parallel or opposed spins.", "It has no gap, as the valence and conduction bands overlap, by at least 0.42 eV."], "on_the_method": {"known_error": "On compounds with a large volume per atom in our tests, it missed measured formation enthalpies by 0.06 eV per atom and volumes by 1.7% on average. Its competing phases and elements may have used any of our builds. Put on one zero, their energies agreed within 0.13 meV per atom in nine of ten, but about one magnetic run in fifty ended in another state."}}, "run_times": {"relaxation_and_ground_state": ["The learned potential PET-MAD, first guess at the structure, which DFT may not use (4 atoms): 10 s on 4 vCPUs (Intel Xeon).", "r²SCAN+rVV10 single point, 6 runs: from 7 s (4 atoms, 392 k-points, light settings) to 16 s (8 atoms, 196 k-points, spin-polarised, light settings) on 4 vCPUs (AMD EPYC), summing to 63 s.", "r²SCAN+rVV10 single point, 2 runs (8 atoms, 196 k-points, spin-polarised, light settings): 16 to 36 s each on 16 vCPUs.", "r²SCAN+rVV10 relaxation (4 atoms, 392 k-points, 5 steps): 13 s on 4 vCPUs (AMD EPYC).", "r²SCAN+rVV10 relaxation (4 atoms, 2,048 k-points, 4 steps): 20 s on 16 vCPUs (AMD EPYC).", "r²SCAN+rVV10 single point with band energies, 3 runs (4 atoms, 500 k-points): from 11 s (bands at 41 k-points) to 16 s (bands at 213 k-points) on 4 vCPUs (AMD EPYC), summing to 38 s.", "r²SCAN+rVV10 single point with band energies (4 atoms, 500 k-points, bands at 740 k-points): 12 s on 16 vCPUs (AMD EPYC).", "Together these used 31 vCPU-minutes."]}}